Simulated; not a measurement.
{"formula": "Ba2CeGeO6", "space_group": "Fm-3m", "property": "band gap", "method": {"name": "HSE06, without phonons or spin–orbit coupling, but for the values that name the coupling", "program": "dft", "known_error": "In our three tests on gaps that end in an empty f level, HSE06 without spin–orbit coupling lay 0 to 1.1 eV above the measured optical gap."}, "values": {"band_gap_eV": 3.85, "gap_type": "indirect, but nearly direct", "valence_top_at": "Γ", "conduction_bottom_at": "L", "least_direct_gap_eV": 3.86, "least_direct_gap_at": "Γ", "band_gap_with_spin_orbit_eV": 3.79}, "structure": {"cell": {"a": 8.312}, "sites": [["Ba", "8c", 0.25, 0.25, 0.25], ["Ce", "4a", 0, 0, 0], ["Ge", "4b", 0.5, 0.5, 0.5], ["O", "24e", 0.2685, 0, 0]], "relaxed_in": "r²SCAN", "starting_structure": "a calculated one from the Alexandria database"}, "ground_state": {"method": "r²SCAN", "program": "dft", "energy_above_hull_meV_per_atom": 64, "band_gap_eV": 2.25, "magnetic_order": "none"}, "notes_on_the_results": {"notes": ["The gap with spin–orbit coupling is HSE06's, less the 0.06 eV that the coupling takes from the gap in r²SCAN on this structure."]}, "run_times": {"this_property": ["HSE06 single point with band energies (10 atoms, 4×4×4 k-mesh, bands at 1 k-point): 24 s on 16 vCPUs (Intel Xeon).", "r²SCAN+SOC single point with band energies (10 atoms, 4×4×4 k-mesh, with a search for the band edges over many further k-points): 5 s on 16 vCPUs (Intel Xeon).", "Together these used 7.7 vCPU-minutes.", "Of these, the runs added for a study of the band edges with spin–orbit coupling (methods run: r²SCAN+SOC) used 80 vCPU-seconds.", "A calculation may also rest on runs that weren't added for it."]}}